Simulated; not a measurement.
{"formula": "Ba3Rh4In4", "space_group": "I-43m", "property": "relaxed structure and formation energy", "method": {"name": "r²SCAN", "program": "dft", "known_error": "On alloys and other crystals with few anions or none in our tests, it missed measured formation enthalpies by 0.05 eV per atom and volumes by 1.5% on average. Its competing phases and elements may have used any of our builds. Put on one zero, their energies agreed within 0.13 meV per atom in nine of ten, but about one magnetic run in fifty ended in another state."}, "notes": ["A learned potential took the relaxation's first steps, and DFT finished it. No distortion of lower symmetry was looked for, except any that an order of spins or orbitals brings, so the crystal may be unstable against one.", "The hull is built from a list of measured and predicted phases of these elements, in the same method. Most of those were relaxed by a learned potential and then loosely by DFT, which in a few left the potential's cell as it was.", "In our tests the cohesive energies of 22 transition metals missed by 0.4 eV per atom on average, and a compound carries its elements' errors in proportion.", "The states at the Fermi level are averaged over about 0.1 eV.", "The formation energy is relative to bcc Ba, fcc Rh and tetragonal In.", "Our list of phases has no other structure of this formula, so none was compared."], "structure": {"cell": {"a": 8.284}, "sites": [["Ba", "6b", 0, 0.5, 0.5], ["Rh", "8c", 0.1176, 0.1176, 0.1176], ["In", "8c", 0.3028, 0.3028, 0.3028]], "relaxed_in": "r²SCAN", "before_relaxation": {"source": "a calculated one from the Open Quantum Materials Database", "space_group": "I-43m", "cell": {"a": 8.345}, "sites": [["Ba", "6b", 0, 0.5, 0.5], ["Rh", "8c", 0.1176, 0.1176, 0.1176], ["In", "8c", 0.3024, 0.3024, 0.3024]]}}, "values": {"formation_energy_eV_per_atom": -0.53, "energy_above_hull_meV_per_atom": 0, "cohesive_energy_eV_per_atom": 3.94, "band_gap_eV": 0.0, "states_at_fermi_level_per_eV_per_atom": 0.8, "unenhanced_sommerfeld_coefficient_mJ_per_K2_per_mol_of_atoms": 1.89, "density_g_per_cm3": 7.5, "volume_Å3_per_atom": 25.84, "magnetic_order": "none", "dimensions_of_bonding": 3, "is_polar": false, "nearest_neighbours_Å": {"Rh–In": 2.66, "Ba–In": 3.41}, "neighbours": {"Ba": "8 In (4 at 3.41 and 4 at 3.91 Å), 4 Rh at 3.45 Å and 4 Ba at 4.14 Å", "Rh": "4 In (1 at 2.66 and 3 at 2.77 Å), 3 Rh at 2.76 Å and 3 Ba at 3.45 Å", "In": "4 Rh (1 at 2.66 and 3 at 2.77 Å) and 6 Ba (3 at 3.41 and 3 at 3.91 Å)"}, "lowest_mixture_of_other_formulas": [{"formula": "BaRhIn", "space_group": "P2_1/c", "share_of_atoms": 0.545, "formation_energy_eV_per_atom": -0.508, "structure_is_from": "Alexandria"}, {"formula": "BaRh2In2", "space_group": "Fddd", "share_of_atoms": 0.455, "formation_energy_eV_per_atom": -0.516, "structure_is_from": "Alexandria"}], "energy_above_that_mixture_meV_per_atom": -18}, "notes_on_the_results": {"notes": ["The relaxed crystal is itself among the listed phases, one from OQMD.", "No lower state came from starting with parallel or opposed spins."]}, "run_times": {"relaxation_and_ground_state": ["The learned potential PET-MAD, first guess at the structure, which DFT may not use (11 atoms): 14 s on 4 vCPUs (AMD EPYC).", "r²SCAN single point, 10 runs: from 8 s (11 atoms, 5×5×5 k-mesh, light settings) to 32 s (11 atoms, 5×5×5 k-mesh, spin-polarised, light settings) on 4 vCPUs (AMD EPYC), summing to 2.7 min.", "r²SCAN single point, 2 runs (22 atoms, spin-polarised, light settings): 15 s (54 k-points) and 29 s (108 k-points) on 16 vCPUs (AMD EPYC).", "r²SCAN relaxation (11 atoms, 6×6×6 k-mesh, 5 steps): 10 s on 16 vCPUs (AMD EPYC).", "r²SCAN single point with band energies (11 atoms, 6×6×6 k-mesh, bands at 47 k-points): 30 s on 4 vCPUs (AMD EPYC).", "Together these used 28 vCPU-minutes."]}}